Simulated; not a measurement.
{"formula": "Fr2KCrF6", "space_group": "Fm-3m", "property": "electric field gradients and quadrupole couplings", "method": {"name": "r²SCAN+U (U = 1 eV on Cr)", "program": "dft", "known_error": "In our tests on 74 crystals, none a known magnet or with a U, 83 quadrupole couplings lay typically 10% from the measured ones, but small ones can be far off, and in four salts with nearly degenerate d orbitals Fe's Mössbauer splittings were mostly 1.6 to 3 times too large."}, "notes": ["The gradients are for atoms at rest. Vzz is the tensor's principal value of largest size.", "The gradients are those of the magnetic state, whose order, uneven filling of the orbitals or slight distortion can give a site a gradient or an asymmetry that the structure's symmetry forbids. Where it makes a site's atoms differ, the largest is given.", "The values leave out spin–orbit coupling.", "The remaining notes are on the crystal's structure and ground state.", "Nearly all the compounds of Fr from which the hull is built are copies of like elements' compounds, so a missing competing phase is likelier than usual.", "In our tests on five chlorides and bromides, the gap in r²SCAN with a U was up to 1.5 eV too narrow. We have tested no fluoride, whose gap may be several eV too narrow.", "r²SCAN+U can choose the wrong magnetic order, or give one to a crystal that really has none."], "caution": "The crystal's structure or ground state is in some doubt; see the notes after the results.", "values": {"sites": {"Fr": {"Vzz_1e21_V_per_m2": 0.0}, "K": {"Vzz_1e21_V_per_m2": 0.0}, "Cr": {"Vzz_1e21_V_per_m2": 0.0}, "F": {"Vzz_1e21_V_per_m2": 7.71, "asymmetry": 0.0, "Vzz_axis": "along ⟨100⟩ (towards a neighbouring Cr)"}}}, "structure": {"cell": {"a": 9.098}, "sites": [["Fr", "8c", 0.25, 0.25, 0.25], ["K", "4a", 0, 0, 0], ["Cr", "4b", 0.5, 0.5, 0.5], ["F", "24e", 0.2881, 0, 0]], "relaxed_in": "r²SCAN+U (U = 1 eV on Cr)", "starting_structure": "a guess, made by putting other elements into another crystal's structure, with its cell estimated from like compounds, by learned potentials and a fit to DFT's volumes"}, "ground_state": {"method": "r²SCAN+U", "program": "dft", "energy_above_hull_meV_per_atom": 0, "magnetic_order": "ferromagnetic", "kind_of_order_is_decided_in_this_method": false}, "notes_on_the_results": {"notes": ["Among the atoms of F, Vzz lies along 3 different directions.", "By Löwdin's projections, F's p orbital along the axis of Vzz holds 1.83 electrons, and the two across it 1.95 each on average. These counts move charge from anions to cations, so they compare only between sites with like neighbours, and to about 0.03 electron. In our tests an imbalance of under 0.2 electron followed the gradient poorly.", "The remaining notes are on the crystal's structure and ground state.", "The magnetic order is undecided, since the lowest states are too close to rank with confidence."]}, "run_times": {"this_property": ["r²SCAN+U single point with electric field gradients (10 atoms, 6×6×6 k-mesh, spin-polarised): 12 s on 4 vCPUs (AMD EPYC).", "r²SCAN+U single point (10 atoms, 6×6×6 k-mesh, spin-polarised): 32 s on 4 vCPUs (Intel Xeon).", "Together these used 2.9 vCPU-minutes."]}}